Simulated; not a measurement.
{"formula": "YAgIn", "space_group": "P-6m2", "property": "orbital make-up of the electronic states", "method": {"name": "r²SCAN, with Löwdin's projections of the states", "program": "our DFT code", "known_error": "In our tests on 61 crystals, our DFT code and VASP agreed within 0.05 eV on a centre and 1 point on a share nine times in ten, but another choice of orbitals often changes a share by 10 to 60% of itself, and typically moves a centre by 0.1 eV, or by 0.3 for an early metal's d and 0.7 for a metal's p."}, "notes": ["Our DFT code projects the states on free atoms' orbitals, made orthogonal by Löwdin's method, and our own script averages over energy, so counts and shares are approximate.", "A shell's centre is the mean energy of the middle 80% of its filled states, over all its element's atoms, and its marks are the means around their 10% and 90% points. Its count includes its share of the bonds, so a formally empty shell has one too.", "Energies are from the Fermi level, and states are counted down to −12 eV, or −17 for Y 4d, In 5s and In 5p. A shell may have gaps between its marks, so its centre is a mean and needn't be a level. Weight in a distant band can pull a mark far out, and the centre too.", "Densities of states are of both spins, and are converged to about 5%, except beside narrow peaks and in dips. Those at the Fermi level are averaged over about 0.1 eV, so beside a steep edge they take in its tail.", "The rest of the states lies in shells that aren't named, such as most elements' outer s, or in no orbital, as between the atoms. Most metals' empty p shells aren't projected on, so their neighbours' counts and shares take in part of that weight.", "The d shell of Y is wide enough to take in part of the neighbours' states, so its weight in the filled states and at the Fermi level can be too high.", "These states are calculated without spin–orbit coupling, which would split In 5p."], "structure": {"cell": {"a": 4.799, "c": 3.545}, "sites": [["Y", "1a", 0, 0, 0], ["Ag", "1d", "1/3", "2/3", 0.5], ["In", "1f", "2/3", "1/3", 0.5]], "relaxed_in": "r²SCAN", "starting_structure": "a calculated one from the Alexandria database"}, "values": {"filled_shells": {"Y 4d": {"electrons_per_atom": 2.0, "centre_eV": -2.13, "lower_mark_eV": -5.9, "upper_mark_eV": -0.3}, "Ag 4d": {"electrons_per_atom": 9.7, "centre_eV": -5.21, "lower_mark_eV": -5.7, "upper_mark_eV": -4.5}, "In 5s": {"electrons_per_atom": 1.2, "centre_eV": -5.96, "lower_mark_eV": -7.6, "upper_mark_eV": -2.5}, "In 5p": {"electrons_per_atom": 2.6, "centre_eV": -2.2, "lower_mark_eV": -5.5, "upper_mark_eV": -0.6}}, "states_at_the_fermi_level_per_eV_per_atom": 0.64, "mean_states_per_eV_per_atom_in_ranges_from_the_fermi_level": {"−1.5 to 0 eV": 0.56, "−0.3 to 0 eV": 0.46, "0 to 0.3 eV": 0.83, "0 to 1.5 eV": 0.52}, "shares_at_the_fermi_level_percent": {"Y 4d": 64, "In 5p": 18, "Ag 4d": 4, "In 5s": 1, "the rest": 13}, "states_at_the_fermi_level_per_eV_per_atom_of_its_element": {"Y 4d": 1.24, "Ag 4d": 0.069, "In 5s": 0.025, "In 5p": 0.35}}, "ground_state": {"method": "r²SCAN", "program": "our DFT code", "energy_above_hull_meV_per_atom": 12, "magnetic_order": "none"}, "notes_on_the_results": {"notes": ["Within 1.5 eV of the Fermi level the density of states, per eV and atom and averaged over about 0.1 eV, is highest (0.86) at +0.15 eV. It stays above half of that from −0.18 to +1.08 eV. Within 1.5 eV of the Fermi level it is lowest (0.32) at the upper end of that range.", "The remaining notes are on the crystal's structure and ground state.", "The crystal lies 12 meV per atom above another structure of this formula, one built by analogy with a form of YAuIn, in space group P-62m."]}, "run_times": {"this_property": ["Our DFT code, r²SCAN single point with density of states (3 atoms, 810 k-points, 4,864-point k-mesh for the density of states): 37 s on 4 vCPUs (Intel Xeon)."]}}